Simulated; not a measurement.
{"formula": "Bi14CrO24", "space_group": "P1", "property": "Bader charges", "method": {"name": "r²SCAN, with Bader's analysis of the density", "program": "our DFT code", "known_error": "In our tests on over 100 crystals, our DFT code's and VASP's mean charges of an element differed by 0.01 e in the median, and by about 0.3 e at most, in perchlorates, where our DFT code's match a calculation with all the electrons."}, "notes": ["Sites are numbered by element in the order of the structure's list, and are given only where an element's atoms differ by 0.05 e or more.", "A Bader charge is not an oxidation state: in a salt it's usually smaller, and in an alloy it also counts how the atoms share the space.", "Our own script averages the atoms' charges, and gives any maximum of the density on a bond between two like atoms of a non-metal or metalloid to those atoms.", "The values leave out spin–orbit coupling."], "structure": {"cell": {"a": 8.727, "b": 8.737, "c": 10.512, "alpha": 65.93, "beta": 65.79, "gamma": 89.85}, "sites": [["Bi", "1a", 0, 0, 0], ["Bi", "1a", 0.0268, 0.4909, 0.6624], ["Bi", "1a", 0.1129, 0.9321, 0.3518], ["Bi", "1a", 0.1961, 0.4048, 0.9969], ["Bi", "1a", 0.2491, 0.8374, 0.661], ["Bi", "1a", 0.3343, 0.3363, 0.3271], ["Bi", "1a", 0.4037, 0.8053, 0.0042], ["Bi", "1a", 0.5312, 0.7465, 0.3216], ["Bi", "1a", 0.5959, 0.2126, 0.9999], ["Bi", "1a", 0.6745, 0.7091, 0.6698], ["Bi", "1a", 0.7403, 0.1459, 0.3266], ["Bi", "1a", 0.812, 0.6199, 0.9807], ["Bi", "1a", 0.8982, 0.0581, 0.6679], ["Bi", "1a", 0.9352, 0.5518, 0.3216], ["Cr", "1a", 0.4774, 0.3002, 0.6322], ["O", "1a", 0.0051, 0.8765, 0.8231], ["O", "1a", 0.0723, 0.5809, 0.8171], ["O", "1a", 0.0846, 0.3956, 0.422], ["O", "1a", 0.1341, 0.7665, 0.1738], ["O", "1a", 0.1591, 0.0324, 0.5104], ["O", "1a", 0.2269, 0.732, 0.508], ["O", "1a", 0.2751, 0.2239, 0.6929], ["O", "1a", 0.2875, 0.2719, 0.1718], ["O", "1a", 0.354, 0.6454, 0.9063], ["O", "1a", 0.4695, 0.9435, 0.1634], ["O", "1a", 0.4645, 0.6056, 0.1596], ["O", "1a", 0.4917, 0.4487, 0.6885], ["O", "1a", 0.5697, 0.3877, 0.4401], ["O", "1a", 0.581, 0.9039, 0.4208], ["O", "1a", 0.5753, 0.1469, 0.696], ["O", "1a", 0.6414, 0.2735, 0.1548], ["O", "1a", 0.7047, 0.8145, 0.8258], ["O", "1a", 0.7677, 0.5126, 0.8194], ["O", "1a", 0.7992, 0.7834, 0.1487], ["O", "1a", 0.8462, 0.1557, 0.9062], ["O", "1a", 0.8606, 0.9721, 0.5093], ["O", "1a", 0.9225, 0.6707, 0.5087], ["O", "1a", 0.9561, 0.0885, 0.18], ["O", "1a", 0.9805, 0.4598, 0.1453]], "relaxed_in": "r²SCAN", "starting_structure": "a calculated one from the Materials Project"}, "values": {"mean_charges_e": {"Bi": 1.92, "Cr": 2.15, "O": -1.21}, "charges_of_unlike_sites_e": {"Bi1": 1.91, "Bi2": 1.92, "Bi3": 1.98, "Bi4": 1.89, "Bi5": 1.9, "Bi6": 1.93, "Bi7": 1.91, "Bi8": 1.92, "Bi9": 1.89, "Bi10": 1.95, "Bi11": 1.91, "Bi12": 2.0, "Bi13": 1.94, "Bi14": 1.9, "O1": -1.25, "O2": -1.25, "O3": -1.27, "O4": -1.26, "O5": -1.25, "O6": -1.25, "O7": -0.97, "O8": -1.26, "O9": -1.26, "O10": -1.26, "O11": -1.25, "O12": -1.01, "O13": -1.0, "O14": -1.27, "O15": -0.98, "O16": -1.25, "O17": -1.25, "O18": -1.25, "O19": -1.26, "O20": -1.26, "O21": -1.26, "O22": -1.26, "O23": -1.26, "O24": -1.25}, "mean_basin_volumes_Å3": {"Bi": 20.4, "Cr": 7.3, "O": 15.1}}, "ground_state": {"method": "r²SCAN", "program": "our DFT code", "energy_above_hull_meV_per_atom": 0, "magnetic_order": "none"}, "notes_on_the_results": {"notes": ["The remaining notes are on the crystal's structure and ground state.", "Without spin–orbit coupling, a wide gap in r²SCAN of an oxide of Bi is typically within about 10% of the measured edge of absorption."]}, "run_times": {"this_property": ["Our DFT code, r²SCAN single point with Bader charges (39 atoms, 72 k-points): 1.7 min on 16 vCPUs (AMD EPYC)."]}}